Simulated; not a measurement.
{"material": "amorphous Al₀.₈Sn₀.₂O₁.₆ on 4H-SiC", "family": "amorphous insulators on GaN and silicon carbide", "design": {"channel": "4H-SiC", "host": "Al", "guest": "Sn", "share": 0.2, "nitrogen": 0}, "what": "one cell of amorphous Al₀.₈Sn₀.₂O₁.₆", "formula": "Al36Sn9O72", "method": "Quenched from the melt with the learned potential PET-MAD, which also gave the vibrations, and relaxed with its cell in r²SCAN (our DFT code). The gap with vibrations is from one snapshot, so its difference from the gap at rest is noisy. A gap is at Γ. It passes over one filled level for every 20 anions, and up to as many empty ones that are spread over fewer than ten atoms. Our DFT code is version 0.2.0, and VASP is version 6.6.1, in our patched build r10. PET-MAD gives forces in two ways, as the gradient of its energy and by a quicker direct prediction, which needn't agree with it. This cell was quenched with the gradient, and the glasses in the method's own check against measurements with the direct forces. The optical permittivity is from r²SCAN in VASP.", "check_against_measurements": {"summary": "Barriers for holes were compared with 18 photoemission values from three groups, mostly of simple oxides on GaN. A change of insulator within one group's values was 0.63 eV off, against 1.03 eV for predicting no change, but among the metal oxides alone it was hardly better than predicting no change. Barriers for electrons failed the same check (1.6 eV off, no better than no change), and oxynitrides, the interface's own dipole and the other properties are unchecked.", "properties": {"barrier for holes": {"bar": "missed, with an error in a change of 0.63 eV, where 0.5 was allowed and predicting no change gives 1.03", "least_change_taken_as_resolved": "0.65 eV"}}, "failed": {"barrier for electrons": "an error in a change of 1.63 eV, against a bar of 0.50 and 1.60 for predicting no change"}}, "known_limit": "Against 12 measured cases on GaN and SiC, ten of this method's conduction edges were within about 0.8 eV, as often high as low. MgO's was about 3 eV too low, and that of an oxide of Al and Ti 1.5 eV too high. So a change in the barrier for electrons between insulators was no better than predicting none.", "caveats": ["By our own rule, a cell is partly crystallised if its cations' strongest Bragg peak is over half a perfect crystal's. Glassy ones have 0.15 to 0.4 of it, and some lie between.", "The hybrid's gaps of these glasses can miss those of real films by about 2 eV either way. Silica's is 9.9 eV against a measured 8.9 (Afanas'ev and Stesmans, 2000), and MgO's barriers on GaN are 2.3 eV for holes and 0.1 for electrons, against a measured 1.2 and 2.8 (Supardan and colleagues, 2019)."], "quench_ps": 13.8, "partly_crystallised": false, "density_g_cm3": 3.834, "optical_permittivity_zz": 2.965, "gap_ev": {"r2scan": 3.096, "hse06": 4.208, "dielectric_dependent_pbe0": 5.842, "dielectric_dependent_pbe0_with_vibrations": 5.699}, "cations": {"Al": {"anions_around": 4.667, "median_bond_angstrom": 1.824}, "Sn": {"anions_around": 5.556, "median_bond_angstrom": 2.055}}, "largest_force_left_ev_angstrom": 0.043, "structure_from_learned_potential": {"lattice_angstrom": [[11.172, 0.0, 0.0], [0.0, 11.172, 0.0], [0.0, 0.0, 11.172]], "sites_fractional": [["O", 0.1952, 0.7038, 0.2426], ["Al", 0.097, 0.4913, 0.9731], ["O", 0.7673, 0.4434, 0.3785], ["O", 0.0739, 0.7128, 0.6208], ["Al", 0.3785, 0.0831, 0.5205], ["O", 0.9731, 0.3327, 0.2304], ["Sn", 0.9373, 0.7656, 0.5187], ["Sn", 0.8483, 0.4932, 0.5295], ["Al", 0.8062, 0.003, 0.5991], ["O", 0.4425, 0.3543, 0.1859], ["O", 0.3468, 0.5464, 0.8862], ["Al", 0.0462, 0.4323, 0.6927], ["O", 0.0733, 0.893, 0.4679], ["Al", 0.5608, 0.0832, 0.7338], ["O", 0.2849, 0.9347, 0.2359], ["O", 0.5133, 0.0382, 0.5891], ["Al", 0.2896, 0.0249, 0.7619], ["Al", 0.2102, 0.6548, 0.0998], ["O", 0.2011, 0.0323, 0.8845], ["Sn", 0.432, 0.4361, 0.3486], ["O", 0.0074, 0.2691, 0.727], ["O", 0.4001, 0.378, 0.7442], ["O", 0.9238, 0.095, 0.5256], ["O", 0.1259, 0.2296, 0.4783], ["O", 0.7284, 0.0959, 0.698], ["Al", 0.6241, 0.8331, 0.9155], ["O", 0.5086, 0.7213, 0.8733], ["O", 0.6403, 0.9657, 0.285], ["Al", 0.6576, 0.767, 0.6185], ["O", 0.854, 0.5522, 0.1485], ["O", 0.8496, 0.0254, 0.2204], ["Al", 0.798, 0.6114, 0.7681], ["O", 0.2528, 0.3751, 0.3541], ["O", 0.8747, 0.8134, 0.1307], ["O", 0.8918, 0.8862, 0.6653], ["O", 0.3827, 0.4629, 0.5303], ["O", 0.7772, 0.3172, 0.5637], ["Al", 0.7834, 0.8672, 0.2591], ["Al", 0.2434, 0.3409, 0.5118], ["O", 0.4456, 0.1023, 0.1009], ["O", 0.6122, 0.5198, 0.2337], ["Sn", 0.1157, 0.2667, 0.2985], ["Al", 0.7759, 0.5794, 0.2889], ["Al", 0.3976, 0.6333, 0.5385], ["O", 0.4639, 0.7934, 0.2728], ["Al", 0.3776, 0.4751, 0.0271], ["Al", 0.1723, 0.0306, 0.198], ["Sn", 0.3393, 0.7188, 0.8387], ["O", 0.6886, 0.906, 0.5392], ["O", 0.0523, 0.6281, 0.0401], ["O", 0.4043, 0.1279, 0.7794], ["O", 0.5418, 0.4611, 0.0078], ["Al", 0.7118, 0.113, 0.2409], ["O", 0.5335, 0.6915, 0.5795], ["O", 0.0703, 0.0854, 0.3052], ["Al", 0.2804, 0.4835, 0.7501], ["Al", 0.3202, 0.7393, 0.3205], ["O", 0.6634, 0.6849, 0.0177], ["O", 0.7513, 0.3476, 0.0648], ["O", 0.3114, 0.6288, 0.6809], ["O", 0.4044, 0.606, 0.3679], ["Al", 0.8596, 0.8401, 0.8232], ["Al", 0.5599, 0.0499, 0.995], ["O", 0.1291, 0.4851, 0.8222], ["Al", 0.5996, 0.0119, 0.45], ["Al", 0.4486, 0.2675, 0.846], ["O", 0.6733, 0.5286, 0.7982], ["O", 0.9058, 0.5074, 0.7066], ["O", 0.6883, 0.1031, 0.0787], ["O", 0.7693, 0.9157, 0.9352], ["Sn", 0.4593, 0.961, 0.2171], ["O", 0.7067, 0.7811, 0.7718], ["Sn", 0.5568, 0.6843, 0.1655], ["O", 0.7912, 0.2897, 0.8356], ["Al", 0.4678, 0.3398, 0.6011], ["Al", 0.7347, 0.2178, 0.9721], ["O", 0.5708, 0.2563, 0.6923], ["O", 0.8946, 0.1487, 0.9713], ["O", 0.2297, 0.7742, 0.9749], ["O", 0.3128, 0.7672, 0.4784], ["O", 0.5805, 0.1972, 0.9141], ["Al", 0.1376, 0.9094, 0.9512], ["O", 0.5469, 0.8962, 0.0629], ["Al", 0.5887, 0.5812, 0.9134], ["Al", 0.6118, 0.386, 0.1414], ["O", 0.8755, 0.6854, 0.8867], ["Al", 0.8999, 0.6769, 0.0488], ["O", 0.5586, 0.9721, 0.8515], ["Al", 0.6936, 0.2969, 0.4111], ["O", 0.3591, 0.2362, 0.5397], ["O", 0.9946, 0.3948, 0.5317], ["O", 0.7071, 0.7247, 0.2728], ["O", 0.4502, 0.0434, 0.3825], ["Al", 0.8923, 0.3992, 0.1149], ["O", 0.8685, 0.8852, 0.3952], ["O", 0.2557, 0.0194, 0.5995], ["Al", 0.7261, 0.257, 0.6989], ["O", 0.704, 0.1323, 0.4184], ["O", 0.3605, 0.3106, 0.9745], ["O", 0.6606, 0.268, 0.2523], ["O", 0.395, 0.6218, 0.1068], ["Sn", 0.1966, 0.84, 0.5865], ["O", 0.2202, 0.4881, 0.0721], ["O", 0.7879, 0.6642, 0.6023], ["Al", 0.9795, 0.0035, 0.4021], ["O", 0.2905, 0.8617, 0.7441], ["O", 0.5512, 0.3483, 0.4564], ["Al", 0.9904, 0.237, 0.5663], ["O", 0.9831, 0.3801, 0.981], ["O", 0.0817, 0.9702, 0.0887], ["O", 0.191, 0.4146, 0.635], ["Al", 0.9428, 0.2645, 0.8728], ["O", 0.2264, 0.1851, 0.1764], ["Sn", 0.9001, 0.98, 0.0452], ["Al", 0.3612, 0.2339, 0.1103], ["O", 0.8976, 0.6253, 0.4058], ["O", 0.9904, 0.8951, 0.8983]]}, "structure_after_r2scan": {"lattice_angstrom": [[11.463, 0.07, -0.158], [0.07, 10.936, 0.068], [-0.158, 0.068, 11.032]], "sites_fractional": [["O", 0.198, 0.7076, 0.2394], ["Al", 0.0991, 0.4888, 0.9749], ["O", 0.7699, 0.4393, 0.3739], ["O", 0.0777, 0.7145, 0.6276], ["Al", 0.377, 0.0814, 0.5154], ["O", 0.9756, 0.328, 0.2309], ["Sn", 0.9377, 0.7642, 0.5263], ["Sn", 0.8449, 0.4893, 0.5324], ["Al", 0.8021, 0.0045, 0.585], ["O", 0.4378, 0.3594, 0.1824], ["O", 0.3413, 0.5474, 0.8865], ["Al", 0.0468, 0.4277, 0.6949], ["O", 0.0657, 0.8896, 0.4618], ["Al", 0.559, 0.0795, 0.7304], ["O", 0.2936, 0.9277, 0.2398], ["O", 0.5074, 0.0311, 0.588], ["Al", 0.2866, 0.0301, 0.7574], ["Al", 0.2106, 0.6567, 0.0968], ["O", 0.1903, 0.0361, 0.8712], ["Sn", 0.4208, 0.4387, 0.3452], ["O", 0.0134, 0.2601, 0.7336], ["O", 0.4, 0.3812, 0.742], ["O", 0.9249, 0.0969, 0.5196], ["O", 0.1322, 0.2299, 0.4795], ["O", 0.7242, 0.0925, 0.6913], ["Al", 0.6289, 0.8292, 0.9136], ["O", 0.5094, 0.72, 0.8658], ["O", 0.6431, 0.969, 0.2866], ["Al", 0.6551, 0.7615, 0.6177], ["O", 0.8595, 0.5543, 0.1496], ["O", 0.857, 0.03, 0.2379], ["Al", 0.8004, 0.6053, 0.7719], ["O", 0.2483, 0.3774, 0.3493], ["O", 0.8786, 0.8148, 0.1406], ["O", 0.8865, 0.8864, 0.6647], ["O", 0.3745, 0.4641, 0.5275], ["O", 0.7545, 0.3321, 0.5694], ["Al", 0.7821, 0.8668, 0.2664], ["Al", 0.2449, 0.3451, 0.511], ["O", 0.4503, 0.1028, 0.0977], ["O", 0.618, 0.5235, 0.2271], ["Sn", 0.1192, 0.2622, 0.2969], ["Al", 0.7757, 0.5781, 0.2856], ["Al", 0.3958, 0.6373, 0.536], ["O", 0.4715, 0.7944, 0.2781], ["Al", 0.3792, 0.4752, 0.0289], ["Al", 0.1774, 0.0227, 0.2005], ["Sn", 0.3415, 0.7215, 0.8388], ["O", 0.6821, 0.902, 0.538], ["O", 0.0557, 0.6292, 0.04], ["O", 0.4053, 0.1246, 0.7832], ["O", 0.5397, 0.4583, 0.0033], ["Al", 0.7146, 0.1142, 0.2473], ["O", 0.533, 0.6852, 0.579], ["O", 0.0782, 0.0796, 0.305], ["Al", 0.2771, 0.485, 0.7483], ["Al", 0.3215, 0.7542, 0.3129], ["O", 0.6624, 0.6842, 0.0146], ["O", 0.753, 0.3491, 0.0692], ["O", 0.3105, 0.6328, 0.6768], ["O", 0.3997, 0.6113, 0.3653], ["Al", 0.8553, 0.8427, 0.8232], ["Al", 0.5666, 0.0505, 0.9971], ["O", 0.1322, 0.4797, 0.8241], ["Al", 0.5959, 0.0124, 0.4519], ["Al", 0.4503, 0.2682, 0.847], ["O", 0.6785, 0.5226, 0.8008], ["O", 0.9106, 0.5055, 0.7117], ["O", 0.696, 0.0983, 0.0829], ["O", 0.7713, 0.9155, 0.9394], ["Sn", 0.4645, 0.9629, 0.2172], ["O", 0.706, 0.7802, 0.7723], ["Sn", 0.5582, 0.6903, 0.1612], ["O", 0.7933, 0.2835, 0.8356], ["Al", 0.466, 0.3421, 0.5995], ["Al", 0.7372, 0.2182, 0.9754], ["O", 0.5663, 0.2526, 0.6944], ["O", 0.8966, 0.1508, 0.9832], ["O", 0.2281, 0.7771, 0.9699], ["O", 0.3141, 0.7773, 0.4747], ["O", 0.5833, 0.2032, 0.9213], ["Al", 0.1326, 0.9122, 0.9443], ["O", 0.5498, 0.8911, 0.0662], ["Al", 0.5913, 0.5785, 0.9098], ["Al", 0.6133, 0.3874, 0.1394], ["O", 0.8746, 0.6847, 0.8905], ["Al", 0.9082, 0.6782, 0.0523], ["O", 0.565, 0.9729, 0.8539], ["Al", 0.6857, 0.3022, 0.4143], ["O", 0.3604, 0.237, 0.537], ["O", 0.9849, 0.3836, 0.5371], ["O", 0.7082, 0.7262, 0.2718], ["O", 0.4528, 0.0524, 0.3773], ["Al", 0.894, 0.3988, 0.115], ["O", 0.8589, 0.887, 0.408], ["O", 0.2541, 0.0234, 0.5913], ["Al", 0.7191, 0.2557, 0.7005], ["O", 0.7024, 0.1327, 0.4294], ["O", 0.3595, 0.3095, 0.9711], ["O", 0.6532, 0.2662, 0.2534], ["O", 0.3987, 0.626, 0.1045], ["Sn", 0.1948, 0.8404, 0.5807], ["O", 0.2243, 0.4878, 0.0731], ["O", 0.7845, 0.6594, 0.605], ["Al", 0.9697, 0.0043, 0.3881], ["O", 0.2934, 0.8657, 0.7402], ["O", 0.5448, 0.3545, 0.4534], ["Al", 0.0053, 0.2258, 0.5699], ["O", 0.9823, 0.3819, 0.9813], ["O", 0.0857, 0.9687, 0.0875], ["O", 0.186, 0.4178, 0.6314], ["Al", 0.9429, 0.2615, 0.875], ["O", 0.2329, 0.1792, 0.1778], ["Sn", 0.9036, 0.9787, 0.0503], ["Al", 0.3605, 0.2332, 0.1094], ["O", 0.8974, 0.6237, 0.4108], ["O", 0.9855, 0.896, 0.8999]]}, "run_times": ["r²SCAN and HSE06 on the channel's crystal in our DFT code (8 atoms): 8 s on 16 vCPUs (Intel Xeon).", "melt and quench of the insulator on the channel with PET-MAD, 10 runs (297 atoms): 1,209 to 7,583 s each on 16 vCPUs (AMD EPYC).", "r²SCAN relaxation of the stack in our DFT code, 10 runs (393 atoms): 218 to 491 s each on 16 vCPUs (AMD EPYC, Intel Xeon).", "melt, quench and vibrations of the glass with PET-MAD, on its energy's gradient, 6 runs (117 atoms): 5,423 to 5,804 s each on 4 vCPUs (AMD EPYC).", "r²SCAN relaxation of the glass in our DFT code, 6 runs (117 atoms): 84 to 351 s each on 16 vCPUs (AMD EPYC, Intel Xeon).", "levels of the glass in our DFT code, once with HSE06 and twice with dielectric-dependent PBE0, 6 runs (117 atoms): 170 to 510 s each on 16 vCPUs (AMD EPYC, Intel Xeon)."]}